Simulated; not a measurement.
{"formula": "TaV5C6", "space_group": "C2/m", "property": "Bader charges", "method": {"name": "r²SCAN, with Bader's analysis of the density", "program": "our DFT code", "known_error": "In our tests on over 100 crystals, our DFT code's and VASP's mean charges of an element differed by 0.01 e in the median, and by about 0.3 e at most, in perchlorates, where our DFT code's match a calculation with all the electrons."}, "notes": ["A Bader charge is not an oxidation state: in a salt it's usually smaller, and in an alloy it also counts how the atoms share the space.", "Our own script averages the atoms' charges, and gives any maximum of the density on a bond between two like atoms of a non-metal or metalloid to those atoms.", "Electrons between the atoms, as in an electride, count as an atom's unless the density has a maximum there.", "The values leave out spin–orbit coupling."], "caution": "The crystal's structure or ground state is in some doubt; see the notes after the results.", "structure": {"cell": {"a": 5.16, "b": 8.943, "c": 5.154, "beta": 109.47}, "sites": [["Ta", "2a", 0, 0, 0], ["V", "2d", 0, 0.5, 0.5], ["V", "4g", 0, 0.3332, 0], ["V", "4h", 0, 0.1693, 0.5], ["C", "4i", 0.2564, 0, 0.7468], ["C", "8j", 0.2447, 0.3301, 0.7441]], "relaxed_in": "r²SCAN", "starting_structure": "a calculated one from the Alexandria database"}, "values": {"mean_charges_e": {"Ta": 2.07, "V": 1.61, "C": -1.68}, "mean_basin_volumes_Å3": {"Ta": 9.9, "V": 7.5, "C": 10.7}}, "ground_state": {"method": "r²SCAN", "program": "our DFT code", "energy_above_hull_meV_per_atom": 84, "magnetic_order": "antiferromagnetic"}, "notes_on_the_results": {"notes": ["The remaining notes are on the crystal's structure and ground state.", "DFT often gives a metal weak moments that the real one lacks, so this one's may not be real."]}, "run_times": {"this_property": ["Our DFT code, r²SCAN single point with Bader charges (24 atoms, 450 k-points, spin-polarised): 4.0 min on 16 vCPUs (AMD EPYC)."]}}